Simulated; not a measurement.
{"fragment": "Ni(CH3N(CH3)CH2CHN(CH3)CH3)", "formula": "NiC6H15N2", "face": "NiSi(010)", "about": "Part of a network of reactions for the thermal atomic layer deposition of NiSi on itself. The slab was cut from the crystal at rev-vdW-DF2's lattice (a = 5.156, b = 3.364, c = 5.600 Å), and is 6.7 Å thick, with its lowest 40% of atoms held and Ni and Si outermost. In rev-vdW-DF2 its surface energy is 16% above that of the lowest face that was tried, (111), at chemical potentials midway between those of the film's equilibria with its two neighbouring solids. In rev-vdW-DF2's tests of this slab with Cl, CO and an adatom, a finer k-mesh than the energies' moved an energy of adsorption by up to 0.01 eV (0.9%), a wider cell (where the site was the same) by 0.05 eV (3.9%), and more held layers by 0.03 eV (2.3%), where the percentages are of those energies' mean size. Large adsorbates in the wide cell also shift the top atoms sideways, by up to 0.5 Å, which those tests don't cover. ", "method": "Plane-wave PAW DFT. rev-vdW-DF2 made the structures and vibrations, from starts that learned potentials proposed, and r²SCAN+rVV10, optB88-vdW and RPBE are single points on those structures. optB88-vdW is close kin to rev-vdW-DF2, so their agreement shows little, and RPBE has no dispersion, so it binds large fragments too weakly. A star marks what is adsorbed. Each fragment is alone in its cell on a clean face, where a film that grows is crowded and rough. Energies are electronic, with no zero-point energy unless they say so. The slab is Ni40Si40, with its lowest 32 atoms held, in a cell of 1.16 nm² by 25 Å, with a dipole correction. Its k-mesh is 2×2 shifted for structures and 3×3 shifted for energies, which are extrapolated from a Gaussian smearing of 0.2 eV. Each energy had a search for lower electronic states. rev-vdW-DF2's also tested for a magnet, and the other methods have spin only where it found one. Free molecules and solids were relaxed in rev-vdW-DF2 too, in cells and meshes of their own, and each method has one cutoff for them and the slab. Atoms count as bonded within 1.22 times the sum of their covalent radii plus 0.1 Å, and hollows of different stacking aren't told apart. Wavenumbers are with the slab held still, so by the reduced mass the stretch of a bond to one of its atoms is too low, by up to about half where that atom is much the lighter.", "search": "The learned potential PET-MAD relaxed 112 starts, which were made by docking it at random sites. It then tried 96 changes to the lowest. Another learned potential relaxed 144 more starts. DFT relaxed 6 of the proposed structures. Its state came from none of those searches' starts, but from a second search or a saddle's descent.", "known_errors": ["Against 9 binding energies of H, O and small molecules on Ru, Rh and Ir, derived from measurements, the mean absolute error was 0.33 eV (29% of the mean size) in rev-vdW-DF2, 0.49 (43%) in r²SCAN+rVV10, 0.33 (29%) in optB88-vdW and 0.29 (25%) in RPBE. In rev-vdW-DF2, all of them were too strong. RPBE's error is mostly that of NH₃ and two alkanes, which it binds too weakly or not at all. In rev-vdW-DF2, 7 differences between them of over 0.2 eV (0.61 on average) were 25% off, and 100% had the right sign. So rev-vdW-DF2 missed our pass mark (0.2 eV and 25%, with differences under 50% off and 85% right in sign). Trends between faces are barely tested. No measured case had a halogen, a precursor or a large ligand, or was on Mo or a compound.", "In all 26 whole reactions that were checked against tabulated enthalpies (of metal halides, carbonyls and RuO₄), all four methods put the way from the gaseous precursor to the film too far uphill, by a mean 1.6 to 1.9 eV a molecule (47% to 57% of the mean size). Their spread doesn't show this error, and how it's shared among the steps is unknown.", "A random 75 early fragments were searched again, about three times as hard and from another seed. In rev-vdW-DF2 that found a state over 0.1 eV lower (3% of a mean formation energy) in 6 of them, by at most 0.8 eV. The larger ones among them had had about 50 to 65 starts on PET-MAD, where later ones have 112."], "first_starts_that_became_something_else_on_PET-MAD": {"NiH(CH3N(CH2)CH2CHN(CH3)CH3)*": 1, "NiH(CH3N(CH3)CH2CHN(CH2)CH3)*": 1}, "formation_energy_eV": {"reaction": "Ni(solid) + 6 CH4(g) + 2 NH3(g) → Ni(CH3N(CH3)CH2CHN(CH3)CH3)* + 7.5 H2(g)", "rev-vdW-DF2": 3.43, "r²SCAN+rVV10": 3.8, "optB88-vdW": 3.39, "RPBE": 6.67, "range": "3.28 eV, 76% of their mean size (0.41 eV without RPBE)", "signs": "agree"}, "in_rev-vdW-DF2": {"bonded": "Ni to 4 Ni and 3 Si; N to 1 Si; C to 1 Si", "bonds_to_the_slab_Å": {"Ni1–Si(s)": [2.19, 2.27, 2.41], "Ni1–Ni(s)": [2.38, 2.67, 2.68, 2.7], "N6–Si(s)": [2.11], "C11–Si(s)": [1.97]}, "own_bonds_Å": {"C2–N6": 1.49, "N6–C7": 1.48, "N6–C11": 1.5, "C11–C13": 1.53, "Ni1–N16": 2.1, "C13–N16": 1.5, "N16–C17": 1.48, "N16–C21": 1.48}, "bader_charge_e": -0.76, "bader_charges_e": {"Ni1": -0.16, "C2": 0.27, "N6": -1.09, "C7": 0.27, "C11": -0.29, "C13": 0.28, "N16": -0.91, "C17": 0.29, "C21": 0.29}, "work_function_eV": {"clean": 5.01, "with_it": 3.29}, "d_band_centre_of_the_bonded_atoms_when_clean_eV": -2.02, "largest_move_of_a_slab_atom_Å": 0.21, "poses_and_their_eV_above_it_on_the_structures_mesh": [["Ni to 4 Ni and 3 Si; N to 1 Si; C to 1 Si", 0.0], ["Ni to 4 Ni and 3 Si; C to 1 Si", 0.44], ["Ni to 3 Ni and 4 Si; N to 1 Ni; C to 1 Si", 0.52], ["Ni to 3 Ni and 3 Si; N to 1 Si; C to 1 Si", 0.59], ["Ni to 3 Ni and 4 Si; N to 1 Si; N to 1 Ni", 0.61], ["Ni to 3 Ni and 3 Si; N to 1 Si; C to 1 Ni", 0.76]], "structure_Å": "Ni1 0.00 0.00 0.56; C2 -2.42 4.13 2.87; H3 -2.68 5.20 2.92; H4 -3.27 3.58 2.46; H5 -2.17 3.76 3.88; N6 -1.25 3.97 1.96; C7 -0.11 4.74 2.49; H8 -0.36 5.81 2.50; H9 0.14 4.41 3.51; H10 0.77 4.60 1.84; C11 -0.91 2.52 1.76; H12 -1.88 2.02 1.59; C13 -0.17 1.81 2.90; H14 -0.62 1.98 3.90; H15 0.88 2.15 2.93; N16 -0.16 0.34 2.62; C17 -1.38 -0.28 3.19; H18 -1.40 -1.34 2.93; H19 -2.28 0.20 2.77; H20 -1.39 -0.16 4.29; C21 1.02 -0.27 3.28; H22 0.99 -0.08 4.37; H23 1.93 0.15 2.85; H24 1.01 -1.35 3.10; Si(s) 1.06 0.14 -1.61; Ni(s) -0.52 -1.48 -1.61; Ni(s) -1.14 1.10 -1.59; Si(s) 0.14 2.22 0.12; Si(s) -2.03 -0.51 -0.09; Ni(s) 1.82 -1.43 -0.03; Ni(s) 2.32 1.20 -0.11; Si(s) -1.88 4.62 0.05"}, "run_times": ["a search for a fragment's poses with the learned potential PET-MAD (104 atoms): 1,442 s on 16 vCPUs (AMD EPYC).", "relaxations with a learned potential, and not DFT (104 atoms): 38 s on one shared H100.", "rev-vdW-DF2 relaxation of a slab, 7 runs (80 to 104 atoms): 40 to 341 s each on 16 vCPUs (AMD EPYC, Intel Xeon).", "rev-vdW-DF2 single point on a slab, with a search for lower electronic states, 3 runs (80 to 104 atoms): 38 to 545 s each on 16 vCPUs (AMD EPYC, Intel Xeon).", "r²SCAN+rVV10 single point on a slab, with a search for lower electronic states, 2 runs (80 to 104 atoms): 186 to 477 s each on 16 vCPUs (AMD EPYC, Intel Xeon).", "optB88-vdW single point on a slab, with a search for lower electronic states, 2 runs (80 to 104 atoms): 35 to 56 s each on 16 vCPUs (AMD EPYC).", "RPBE single point on a slab, with a search for lower electronic states, 2 runs (80 to 104 atoms): 28 to 58 s each on 16 vCPUs (AMD EPYC).", "rev-vdW-DF2 force constants of an adsorbate by finite differences in the DFT code, 4 runs (104 atoms): 511 to 951 s each on 16 vCPUs (AMD EPYC)."]}